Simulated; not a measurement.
{"formula": "C10H8N4O2", "space_group": "P-1", "property": "refractive index and optical absorption", "method": {"name": "r²SCAN+rVV10 by independent particles, moved to HSE06's gap, without excitons, local fields, phonons or spin–orbit coupling", "program": "dft", "known_error": "In our tests on three crystals of molecules or rare-gas atoms the refractive index was 6 to 9% too high, partly because their relaxed cells are denser than the measured ones."}, "notes": ["Local fields, which are strong in a molecule or a molecular ion, would lower the index most along its bonds, and can halve the birefringence, though they hardly changed a carbonate's.", "The onsets rest on HSE06's gap, which is too narrow in such crystals, and leave out excitons, which lower a real edge and so take back much of that error, or reverse it. In our two tests, that gap lay 0.3 and 0.4 eV above the measured edge of absorption.", "Coordinates of k are in the reciprocal axes of the conventional cell.", "The remaining notes are on the crystal's structure and ground state.", "In a crystal of molecules, the gap in r²SCAN+rVV10 was typically 35 to 45% narrower than by G₀W₀ in our tests."], "values": {"refractive_index_at_long_wavelengths": 1.88, "electronic_permittivity": 3.57, "refractive_index_at_589_nm": 2.01, "refractive_index_at_589_nm_by_polarisation": {"at 30° from c": 1.66, "at 28° from b": 2.01, "at 49° from a": 2.37}, "birefringence_at_long_wavelengths": 0.476, "birefringence_at_589_nm": 0.707, "abbe_number": 5.9, "onset_of_direct_absorption_at_1_per_μm_eV": 2.92, "onset_above_band_gap_eV": 0.0, "onset_of_direct_absorption_at_10_per_μm_eV": 2.97, "direct_absorption_at_589_nm_per_μm": 0, "efficiency_of_an_ideal_solar_cell_0.5_μm_thick_by_direct_absorption_percent": 3.9}, "structure": {"cell": {"a": 6.106, "b": 8.175, "c": 10.03, "alpha": 99.16, "beta": 93.88, "gamma": 106.85}, "sites": [["C", "2i", -0.0121, 0.2817, 0.4668], ["C", "2i", 0.0135, 0.148, 0.6605], ["C", "2i", 0.1203, 0.8131, 0.4397], ["C", "2i", 0.1208, 0.2448, 0.1102], ["C", "2i", 0.1527, 0.4228, 0.1304], ["C", "2i", 0.2269, 0.3316, 0.4753], ["C", "2i", 0.25, 0.2099, 0.6605], ["C", "2i", 0.3116, 0.1857, 0.1209], ["C", "2i", 0.3788, 0.5305, 0.1587], ["C", "2i", 0.4708, 0.692, 0.85], ["H", "2i", 0.0518, 0.8462, 0.9124], ["H", "2i", 0.0115, 0.4773, 0.1233], ["H", "2i", 0.0601, 0.9238, 0.2633], ["H", "2i", 0.1118, 0.6859, 0.6126], ["H", "2i", 0.3066, 0.8545, 0.4451], ["H", "2i", 0.2984, 0.0489, 0.1074], ["H", "2i", 0.3178, 0.4043, 0.4037], ["H", "2i", 0.3193, 0.7347, 0.8424], ["O", "2i", 0.2712, 0.7672, 0.1082], ["O", "2i", 0.353, 0.012, 0.7756], ["N", "2i", 0.3589, 0.2952, 0.5712], ["N", "2i", 0.3937, 0.1678, 0.7623], ["N", "2i", 0.4142, 0.7153, 0.1717], ["N", "2i", 0.4353, 0.521, 0.8334]], "relaxed_in": "r²SCAN+rVV10", "starting_structure": "a measured one from the Crystallography Open Database"}, "ground_state": {"method": "r²SCAN+rVV10", "program": "dft", "energy_above_hull_meV_per_atom": 439, "magnetic_order": "none"}, "notes_on_the_results": {"notes": ["Every transition is moved up by 0.77 eV, which makes the least direct gap 2.92 eV, as in HSE06. That is also its band gap.", "The transition across r²SCAN+rVV10's least direct gap, at the zone-boundary point k = (0, 0, 0.5), is weak: its Kane energy 2|p|²/m is 0.65 eV, as a mean over polarisations. The first transition at that point whose mean Kane energy is 1 eV or more lies 1.53 eV higher. But absorption is strong just above that gap, so the transition across the least direct gap doesn't describe the edge.", "Some polarisation reaches 1 per μm at 2.92 eV, but from 3.35 to 3.88 eV none does, and only at 4.16 eV do they all. The first polarisation lies at 56° from b and the last at 40° from c, 73° apart. In between, the strongest absorption falls back to 0.00 per μm, at 3.46 eV.", "Up to 10 eV, the mean ε₂, smoothed by 0.1 eV, has peaks of 6.3 at 3.1 eV, 2.9 at 4.4 eV, 2.9 at 5.5 eV and 4.0 at 6.5 eV.", "The mean indices, the absorption, its onsets and the efficiency are from n and k averaged over the three principal polarisations, whose permittivities are the eigenvalues of the complex tensor. The electronic permittivity is the mean of those eigenvalues in the static limit, and so needn't be the mean index squared.", "Sunlight (AM1.5G) offers 2.3 mA/cm² above the band gap of 2.92 eV, of which a film 500 nm thick on a mirror, with no reflection at its front, absorbs 1.6. With only the radiative loss of a perfect absorber with that gap, a film's efficiency would be 3.9%.", "At photon energies where a polarisation has a negative ε₁ and an ε₂ under 0.05, it reflects light and hardly absorbs it, so its k counts as zero in the absorption, the onsets and the efficiency. That holds for a uniform film, and for these smeared lines, which have no far tails. Lines with tails could absorb much of that light, and so could a film of very fine grains, unless all three ε₁ are negative. Counting that k would raise the efficiency from 3.9 to 4.8%."]}, "run_times": {"this_property": ["HSE06 single point with band energies (48 atoms, 24 k-points, bands at 5 k-points): 30 s on 32 vCPUs (Intel Xeon).", "r²SCAN+rVV10 single point with independent-particle optics (48 atoms, 40 k-points, 20-point k-mesh for the optics, 195 bands, k·p interpolation between the k-points): 80 s on 16 vCPUs (Intel Xeon).", "r²SCAN+rVV10 single point with independent-particle optics (48 atoms, 40 k-points, 1 k-point for the optics, 62 empty bands): 38 s on 16 vCPUs (Intel Xeon).", "Together these used 47 vCPU-minutes."]}}